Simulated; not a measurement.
{"formula": "Si3CCl8", "space_group": "P-1", "property": "refractive index and optical absorption", "method": {"name": "r²SCAN+rVV10 by independent particles, moved to HSE06's gap, without excitons, local fields, phonons or spin–orbit coupling", "program": "dft", "known_error": "In our tests on three crystals of molecules or rare-gas atoms the refractive index was 6 to 9% too high, partly because their relaxed cells are denser than the measured ones."}, "notes": ["The onsets rest on HSE06's gap, which is too narrow in such crystals, and leave out excitons, which lower a real edge and so take back much of that error, or reverse it. In our two tests, that gap lay 0.3 and 0.4 eV above the measured edge of absorption.", "Coordinates of k are in the reciprocal axes of the conventional cell.", "The remaining notes are on the crystal's structure and ground state.", "In a crystal of molecules, the gap in r²SCAN+rVV10 was typically 35 to 45% narrower than by G₀W₀ in our tests."], "values": {"refractive_index_at_long_wavelengths": 1.75, "electronic_permittivity": 3.07, "refractive_index_at_589_nm": 1.78, "refractive_index_at_589_nm_by_polarisation": {"at 46° from b": 1.76, "at 24° from a": 1.78, "at 44° from b": 1.79}, "birefringence_at_long_wavelengths": 0.029, "birefringence_at_589_nm": 0.03, "abbe_number": 46, "onset_of_direct_absorption_at_1_per_μm_eV": 6.11, "onset_above_band_gap_eV": 0.31, "onset_of_direct_absorption_at_10_per_μm_eV": 7.06, "direct_absorption_at_589_nm_per_μm": 0, "efficiency_of_an_ideal_solar_cell_0.5_μm_thick_by_direct_absorption_percent": 0.0}, "structure": {"cell": {"a": 8.43, "b": 8.869, "c": 9.011, "alpha": 95.1, "beta": 115.94, "gamma": 102.05}, "sites": [["Si", "2i", 0.017, 0.2145, 0.282], ["Si", "2i", 0.1105, 0.9302, 0.1021], ["Si", "2i", 0.3076, 0.2946, 0.1609], ["C", "2i", 0.0901, 0.1419, 0.122], ["Cl", "2i", 0.0932, 0.8141, 0.2803], ["Cl", "2i", 0.0999, 0.6062, 0.7779], ["Cl", "2i", 0.168, 0.9528, 0.6924], ["Cl", "2i", 0.2355, 0.2924, 0.5163], ["Cl", "2i", 0.2855, 0.5168, 0.1999], ["Cl", "2i", 0.3524, 0.9194, 0.1099], ["Cl", "2i", 0.3716, 0.2846, 0.9686], ["Cl", "2i", 0.4702, 0.7246, 0.6332]], "relaxed_in": "r²SCAN+rVV10", "starting_structure": "a calculated one from the Materials Project"}, "ground_state": {"method": "r²SCAN+rVV10", "program": "dft", "energy_above_hull_meV_per_atom": 59, "magnetic_order": "none"}, "notes_on_the_results": {"notes": ["Every transition is moved up by 0.85 eV, which makes the least direct gap 5.88 eV, as in HSE06. The band gap in HSE06 is 5.81 eV, and without phonons nothing is absorbed between the two.", "The transition across r²SCAN+rVV10's least direct gap, at the zone-boundary point k = (0, 0.5, −0.5), is weak: its Kane energy 2|p|²/m is 0.03 eV, as a mean over polarisations. The first transition at that point whose mean Kane energy is 1 eV or more lies 1.55 eV higher.", "Some polarisation reaches 1 per μm at 6.07 eV, and at 6.85 eV all of them do, a spread of 0.78 eV. The first polarisation lies at 6° from b and the last at 31° from c, 60° apart.", "Up to 13 eV, the mean ε₂, smoothed by 0.1 eV, has peaks of 5.0 at 9.6 eV, 4.9 at 10.2 eV and 5.0 at 12.2 eV."]}, "run_times": {"this_property": ["HSE06 single point with band energies (24 atoms, 12 k-points, bands at 7 k-points): 26 s on 16 vCPUs (AMD EPYC).", "r²SCAN+rVV10 single point with independent-particle optics (24 atoms, 36 k-points, 178 bands, k·p interpolation between the k-points): 36 s on 16 vCPUs (AMD EPYC).", "r²SCAN+rVV10 single point with independent-particle optics (24 atoms, 36 k-points, 1 k-point for the optics, 61 empty bands): 23 s on 16 vCPUs (AMD EPYC).", "Together these used 23 vCPU-minutes."]}}